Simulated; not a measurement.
{"step": "(Cp)* → cyclo[CCHCHCHCH]* + H*", "abbreviations": {"Cp": "cyclopentadienyl, C5H5"}, "face": "δ-Ni₂Si(100)", "about": "Part of a network of reactions for the thermal atomic layer deposition of Ni2Si on itself. The slab was cut from the crystal at rev-vdW-DF2's lattice (a = 5.016, b = 3.715, c = 7.040 Å), and is 6.9 Å thick, with its lowest 44% of atoms held and Ni outermost. In rev-vdW-DF2 it had the lowest surface energy, by only 1 to 3%, of 57 endings of 9 low-index faces that aren't polar, each in its smallest cell, at chemical potentials midway between those of the film's equilibria with its two neighbouring solids. In rev-vdW-DF2's tests of this slab with Cl, CO and an adatom, a finer k-mesh than the energies' moved an energy of adsorption by up to 0.007 eV (0.5%), a wider cell (where the site was the same) by 0.009 eV (0.7%), and more held layers by 0.07 eV (5.0%), where the percentages are of those energies' mean size. The film is taken to be this form of the crystal, though it may grow in another, or be amorphous.", "method": "Plane-wave PAW DFT in our DFT code. rev-vdW-DF2 made the structures and vibrations, from starts that learned potentials proposed, and r²SCAN+rVV10, optB88-vdW and RPBE are single points on those structures. optB88-vdW is close kin to rev-vdW-DF2, so their agreement shows little, and RPBE has no dispersion, so it binds large fragments too weakly. A star marks what is adsorbed. Each fragment is alone in its cell on a clean face, where a film that grows is crowded and rough. Energies are electronic, with no zero-point energy unless they say so. The slab is Ni48Si24, with its lowest 32 atoms held, in a cell of 1.05 nm² by 22.5 Å, with a dipole correction. Its k-mesh is 2×2 shifted for structures and 3×3 for energies, which are extrapolated from a Gaussian smearing of 0.2 eV. Each energy had a search for lower electronic states. rev-vdW-DF2's also tested for a magnet, and the other methods have spin only where it found one. Wavenumbers are with the slab held still, so by the reduced mass the stretch of a bond to one of its atoms is too low, by up to about half where that atom is much the lighter. Reactants and products are each at their lowest found, and apart, from runs that aren't among those timed here. Atoms count as bonded within 1.22 times the sum of their covalent radii plus 0.1 Å, and hollows of different stacking aren't told apart.", "search": "The learned potential PET-MAD began 18 scans and 40 guesses with the bonds half made, and refined the lowest, which it also tried at 24 other places. Another learned potential climbed from 32 copies of the lowest tops. DFT tried 4 of the lowest paths, and a lower one may exist. Moves between sites and conformers are taken to be faster than the step. One calculator jumped between all these structures, which is the likely cause of any warning on its trajectory's energy.", "known_errors": ["Against 15 barriers of small molecules on Ru, Rh, Ir and NiAl, derived from measurements (three are those of functionals that match molecular beams, one of them RPBE), the mean absolute error was 0.41 eV (46% of the mean size) in rev-vdW-DF2, 0.50 (55%) in r²SCAN+rVV10, 0.35 (39%) in optB88-vdW and 0.16 (18%) in RPBE. On average rev-vdW-DF2 put the 7 from the gas 0.56 eV (77%) too low, the 5 splittings on the surface 0.29 eV (31%) too low and the 3 recombinations 0.28 eV (22%) too high. In rev-vdW-DF2, 29 differences between them of over 0.2 eV (0.87 on average) were 58% off, and 86% had the right sign. So rev-vdW-DF2 missed our pass mark (0.2 eV and 25%, with differences under 50% off and 85% right in sign). RPBE met it. Trends between faces are barely tested. No measured case had a halogen, a precursor or a large ligand, or was on Mo or a silicide.", "A random 162 steps were searched again on PET-MAD alone, about three times as hard and from another seed. In rev-vdW-DF2 its top was over 0.1 eV lower (about 14% of a typical barrier) in 24, and that much higher in 11. Only 10 of the lower ones were converged saddles that lead to the products, and those were at most 0.5 eV lower.", "As a test of the program alone, VASP made r²SCAN+rVV10 single points on the same structures for 1099 steps of smaller fragments without spin. Its barriers differed from our DFT code's by a mean 0.004 eV (0.6% of their mean size), and by at most 0.03."], "outcome": "The top is a saddle that was converged on DFT's forces, with a negative curvature along its mode. DFT relaxations from its two sides gave the structures before and after it. Those could stop at 0.05 eV/Å, so either may be a shelf and no true minimum.", "top_above_the_reactants_eV": {"rev-vdW-DF2": 1.02, "r²SCAN+rVV10": 0.87, "optB88-vdW": 1.11, "RPBE": 1.07, "range": "0.24 eV, 24% of their mean size (0.24 eV without RPBE)"}, "reaction_energy_eV": {"rev-vdW-DF2": 0.65, "r²SCAN+rVV10": 0.5, "optB88-vdW": 0.74, "RPBE": 0.62, "range": "0.24 eV, 38% of their mean size (0.24 eV without RPBE)", "signs": "agree"}, "rates": {"about": "By transition-state theory, at kT/h over the highest in free energy of the top and the two sides, with no tunnelling, diffusion or count of equivalent paths. Where two fragments meet, a constant is per site, and is to be multiplied by both coverages. The adsorbate's atoms vibrate harmonically on a rigid slab, with imaginary modes and those under 50 cm⁻¹ raised to that, which understates the entropy of what is loosely bound.", "°C": [200, 300, 400], "forward": {"rev-vdW-DF2_zero_point_change_to_the_top_eV": -0.09, "rev-vdW-DF2_prefactor_over_the_top_at_300_°C_per_s": "3.1e+12", "log10_rate_constant_per_s": {"rev-vdW-DF2": [2.6, 4.3, 5.6], "r²SCAN+rVV10": [4.2, 5.7, 6.7], "optB88-vdW": [1.6, 3.5, 4.9], "RPBE": [2.1, 3.9, 5.2], "range": [2.6, 2.2, 1.8], "range_without_RPBE": [2.6, 2.2, 1.8]}}, "backward": {"rev-vdW-DF2_zero_point_change_to_the_top_eV": -0.02, "rev-vdW-DF2_prefactor_over_the_top_at_300_°C_per_s": "8.4e+12", "log10_rate_constant_per_s": {"rev-vdW-DF2": [9.1, 9.8, 10.3], "r²SCAN+rVV10": [9.2, 9.9, 10.4], "optB88-vdW": [9.2, 9.9, 10.4], "RPBE": [8.4, 9.2, 9.8], "range": [0.8, 0.7, 0.6], "range_without_RPBE": [0.1, 0.1, 0.1]}}}, "in_rev-vdW-DF2": {"apart": {"(Cp)*": "C to 1 Ni (×5)", "cyclo[CCHCHCHCH]*": "C to 2 Ni; C to 1 Ni (×4)", "H*": "H to 2 Ni"}, "along_the_path": {"before": {"eV_against_the_top_on_the_structures_mesh": -1.06, "parting_C5–H6_Å": 1.09, "bonded": "C to 1 Ni (×4)"}, "top": {"eV_against_the_top_on_the_structures_mesh": 0.0, "parting_C5–H6_Å": 1.82, "bonded": "C to 1 Ni (×4); C to 2 Ni; H to 1 Ni"}, "after": {"eV_against_the_top_on_the_structures_mesh": -0.24, "parting_C5–H6_Å": 2.52, "bonded": "C to 1 Ni (×4); C to 2 Ni; H to 1 Ni and 1 Si"}}, "at_the_top": {"bonds_to_the_slab_Å": {"C1–Ni(s)": [2.15], "C3–Ni(s)": [2.2], "C5–Ni(s)": [1.91, 2.18], "H6–Ni(s)": [1.48], "C7–Ni(s)": [2.11], "C9–Ni(s)": [2.1]}, "own_bonds_Å": {"C1–C3": 1.43, "C3–C5": 1.46, "C5–C7": 1.45, "C1–C9": 1.42, "C7–C9": 1.44}, "bader_charge_e": -0.39, "bader_charges_e": {"C1": -0.09, "C3": -0.12, "C5": -0.2, "C7": -0.1, "C9": -0.1}, "work_function_eV": {"clean": 4.95, "with_it": 4.33}, "d_band_centre_of_the_bonded_atoms_when_clean_eV": -1.33, "largest_move_of_a_slab_atom_Å": 0.59, "wavenumbers_cm-1": "530i 87 183 200 261 276 300 329 547 581 777 795 801 818 858 884 993 1003 1036 1089 1145 1250 1289 1357 1386 1881 3114 3115 3133 3146", "structure_Å": "C1 0.00 0.00 2.22; H2 1.02 -0.07 2.60; C3 -0.59 1.17 1.63; H4 -0.11 2.14 1.57; C5 -1.97 0.88 1.26; H6 -3.42 1.94 1.56; C7 -2.19 -0.49 1.69; H8 -3.14 -1.01 1.63; C9 -0.99 -1.02 2.26; H10 -0.87 -2.02 2.67; Ni(s) -0.66 -0.54 0.24; Ni(s) -3.12 1.89 0.12"}}, "run_times": ["a search for a fragment's poses with the learned potential PET-MAD (82 atoms): 572 s on 16 vCPUs (AMD EPYC).", "a search for a step's saddles with the learned potential PET-MAD (82 atoms): 506 s on 16 vCPUs (AMD EPYC).", "rev-vdW-DF2 search for a saddle and its ends in our DFT code, with the learned potential PET-MAD choosing the steps, 2 runs (82 atoms): 344 to 787 s each on 16 vCPUs (AMD EPYC).", "rev-vdW-DF2 relaxation of a slab in our DFT code (72 atoms): 23 s on 16 vCPUs (AMD EPYC).", "rev-vdW-DF2 single point on a slab in our DFT code, with a search for lower electronic states, 3 runs (72 to 82 atoms): 21 to 233 s each on 16 vCPUs (AMD EPYC).", "r²SCAN+rVV10 single point on a slab in our DFT code, with a search for lower electronic states, 2 runs (72 to 82 atoms): 89 to 249 s each on 16 vCPUs (AMD EPYC, Intel Xeon).", "optB88-vdW single point on a slab in our DFT code, with a search for lower electronic states, 2 runs (72 to 82 atoms): 32 to 59 s each on 16 vCPUs (AMD EPYC, Intel Xeon).", "RPBE single point on a slab in our DFT code, with a search for lower electronic states, 2 runs (72 to 82 atoms): 26 to 81 s each on 16 vCPUs (AMD EPYC, Intel Xeon).", "searches for saddles and their ends with a learned potential, and not DFT (82 atoms): 23 s on one shared H100.", "rev-vdW-DF2 force constants of an adsorbate by finite differences in our DFT code, 2 runs (82 atoms): 381 to 445 s each on 16 vCPUs (AMD EPYC)."]}